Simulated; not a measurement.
{"formula": "Pb2Hg4O(NO3)6", "space_group": "Fd-3m", "property": "lattice thermal conductivity", "of": {"temperature_K": 600}, "method": {"name": "the phonons' Boltzmann equation with three-phonon, four-phonon and isotope scattering, and wave-like tunnelling between branches, on forces from r²SCAN", "program": "The DFT code, phono3py 4.13 and FourPhonon 1.3, with our own scripts for the force constants", "known_error": "In our tests near 300 K, some in PBEsol, crystals that were too anharmonic for this method or had imaginary modes came out at 0.3 to 4 times the measured value."}, "notes": ["The crystal is taken as perfectly ordered, and any mixing of its elements on one kind of site, as in a solid solution, would usually lower the conductivity, and greatly if their masses differ widely.", "Wavevectors q are in the reciprocal axes of the conventional cell.", "The vibrations are calculated without spin–orbit coupling, which can shift them with such heavy atoms.", "The remaining notes are on the crystal's structure and ground state.", "The gap in r²SCAN is typically 20 to 30% too narrow, by our tests."], "caution": "Some of these results are doubtful; see the notes after them.", "structure": {"origin_choice": 2, "cell": {"a": 15.53}, "sites": [["Pb", "16c", 0, 0, 0], ["Hg", "32e", 0.4539, 0.4539, 0.4539], ["N", "48f", 0.3622, 0.125, 0.125], ["O", "8b", 0.375, 0.375, 0.375], ["O", "48f", 0.2811, 0.125, 0.125], ["O", "96g", 0.0755, 0.0755, 0.8477]], "relaxed_in": "r²SCAN", "starting_structure": "a calculated one from the Materials Project"}, "values": {"conductivity_W_per_m_K": null}, "ground_state": {"method": "r²SCAN", "program": "dft", "energy_above_hull_meV_per_atom": 0, "magnetic_order": "none"}, "notes_on_the_results": {"notes": ["The conductivity isn't settled, since at 600 K the calculated widths of its phonons are on average 51.7% of their frequencies, counting none as over 100%, and we trust this perturbation theory only up to 8%. Without four-phonon scattering, whose calculated rates are unsure once they are so high, the mean width would be 15.0%. The fitted force constants give no imaginary phonon.", "The solution itself came to 1.05 W/(m K), as a mean over directions. That and the figures below may be far off, and count as no values. In our tests, crystals that were too anharmonic mostly came out at 0.4 to 0.9 times their measured conductivities, but CuI at 4 times. The force constants were fitted to the forces in 22 randomly displaced supercells, with Born charges found by perturbation theory with r²SCAN.", "The heat capacity is 2.33 MJ/(m³ K). In displacements as large as classical thermal motion's, the cubic forces are 19% of the harmonic ones. The strongest bonds set that figure, which says little of a loosely held atom. Over all the modes, most of which carry little heat, the phonons' widths are on average 51.7% of their frequencies, and would be 15.0% without four-phonon scattering. Four-phonon collisions make 42% of the scattering of those that carry the heat.", "Half of the heat is carried by phonons below 41 cm⁻¹, and nine tenths below 235, in a spectrum that reaches 1407 and whose widest gap runs from 1071 to 1348. Half is carried by free paths of over 1.8 nm, in modes that hold 0.99% of the heat capacity. Half is carried by phonons that are faster than 1.1 km/s, and half by those that live longer than 1.5 ps. These medians follow whichever modes still carry the heat, so more scattering can raise them.", "By frequency, in steps of 25 cm⁻¹ from zero, the shares of the heat are 38, 16, 4, 5, 5, 3, 0, 1, 7 and 16%, with 5% above 250. By branch, counted from the lowest at each wavevector, the first 6 carry 12, 11, 0, 0, 1 and 15%, and the other 180 together 61%.", "These are the 8 modes with the largest shares of the heat on this mesh of 125 wavevectors, each with its number of equivalent wavevectors, its frequency, speed and lifetime, and their joint share: branch 6 at q = (1/5, 1/5, 1/5), ×8, 23 cm⁻¹, 2.9 km/s, 1.7 ps, 11.0%; branch 108 at q = (4/5, 2/5, 0), ×24, 233 cm⁻¹, 1.1 km/s, 3.7 ps, 6.0%; branch 2 at q = (1/5, 1/5, 1/5), ×8, 8 cm⁻¹, 1.0 km/s, 6.6 ps, 5.6%; branch 1 at q = (1/5, 1/5, 1/5), ×8, 8 cm⁻¹, 1.0 km/s, 6.6 ps, 5.6%; branch 13 at q = (3/5, 1/5, 1/5), ×24, 39 cm⁻¹, 2.0 km/s, 0.54 ps, 3.6%; branch 6 at q = (2/5, 0, 0), ×6, 24 cm⁻¹, 2.6 km/s, 0.86 ps, 3.1%; branch 108 at q = (3/5, 3/5, 1/5), ×24, 236 cm⁻¹, 0.64 km/s, 5.5 ps, 3.1%; branch 10 at q = (2/5, 2/5, 0), ×12, 35 cm⁻¹, 2.1 km/s, 0.69 ps, 2.9%. The modes nearest Γ also stand for the longer waves that the mesh misses, so their shares, and those of the lowest frequencies, depend on the mesh. The four-phonon rates are sampled at random, so the lifetime and share of a mode that is scattered mostly that way can be far off.", "It would be 10% higher without four-phonon scattering, the same with one isotope of each element, and the same by relaxation times. Tunnelling between modes gives 94% of it, or 0.98 W/(m K), which is left out of the shares of the heat above. In grains of 100 nm, whose walls scatter every phonon, it is 1.05 W/(m K), or 100% as much. That includes 0.98 W/(m K) of tunnelling, which was calculated again with the walls' scattering added to the modes' widths. Of the heat in those grains, tunnelling aside, half is carried below 43 cm⁻¹ and nine tenths below 235, and the lowest three branches carry 23%. Tunnelling isn't calculated again for the mean values without four-phonon scattering and with one isotope of each element, but is held at 0.98 W/(m K).", "By the fitted force constants, the lowest optical mode at Γ is 21 cm⁻¹, with 84% of its kinetic energy on Hg and 11% on Pb; and the lowest mode of the waves that double the cell, at L, is 17 cm⁻¹, moving the atoms mostly across the wavevector, with 78% of its kinetic energy on Hg and 10% on O. Under 40 cm⁻¹ the fit can be off by tens of cm⁻¹, and can hide a weak instability. A mode can be low because its atoms are heavy, so these shares needn't show which atom is held most loosely.", "At 600 K its phonons are strongly damped. Heat then also shifts their frequencies, which is left out, and can change the value by a third or more. The widths and the four-phonon share may be too high, and the conductivity too low, since the crystal has stiff bonds, with phonons up to 1407 cm⁻¹, and where such bonds swing, as in a molecular ion, this method can overstate four-phonon scattering.", "A separate calculation of its harmonic spectrum, by frozen waves, found no imaginary mode at its own wavevectors."]}, "run_times": {"this_property": ["Drawing of randomly displaced supercells: 4 s on 4 vCPUs (AMD EPYC).", "r²SCAN single point, 26 runs: from 23 s (186 atoms, 2 k-points) to 2.3 min (248 atoms, 4 k-points) on 16 vCPUs, summing to 22 min.", "r²SCAN DFPT permittivity and Born charges with their ground state (62 atoms, 16 k-points, further k-points of its own for the field's response): 35 s on 16 vCPUs (AMD EPYC).", "phono3py and FourPhonon, phonon Boltzmann transport with three-phonon scattering and randomly sampled four-phonon processes, after a fit of force constants to given forces (62 atoms, 125 three-phonon q-points): 8.9 min on 16 vCPUs (AMD EPYC).", "Together these used 8.5 vCPU-hours."]}}